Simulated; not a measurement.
{"formula": "NaCuCdS2", "space_group": "P3m1", "property": "band gap", "method": {"name": "HSE06, without phonons or spin–orbit coupling, but for the values that name the coupling", "program": "dft", "known_error": "In our tests on 80 compounds of Cu or Ag, HSE06 missed the measured gap by 0.35 eV on average, and was usually too narrow."}, "structure": {"cell": {"a": 3.956, "c": 7.386}, "sites": [["Na", "1a", 0, 0, 0], ["Cu", "1b", "1/3", "2/3", 0.2802], ["Cd", "1c", "2/3", "1/3", 0.605], ["S", "1b", "1/3", "2/3", 0.7616], ["S", "1c", "2/3", "1/3", 0.2609]], "relaxed_in": "r²SCAN", "starting_structure": "a calculated one, made by putting other elements into a structure from the Materials Project or the Crystallography Open Database and relaxing it with the learned potential PET-OMat"}, "values": {"band_gap_eV": 1.23, "gap_type": "direct", "valence_top_at": "Γ", "conduction_bottom_at": "Γ", "least_direct_gap_eV": 1.23, "band_gap_with_spin_orbit_eV": 1.18}, "ground_state": {"method": "r²SCAN", "program": "dft", "energy_above_hull_meV_per_atom": 12, "band_gap_eV": 0.44, "magnetic_order": "none"}, "notes_on_the_results": {"notes": ["The gap with spin–orbit coupling is HSE06's, less the 0.05 eV that the coupling takes from the gap in r²SCAN on this structure."]}, "run_times": {"this_property": ["HSE06 single point (5 atoms, 196 k-points): 12 s on 16 vCPUs (Intel Xeon).", "r²SCAN+SOC single point with band energies (5 atoms, 196 k-points, with a search for the band edges over many further k-points): 13 s on 16 vCPUs (Intel Xeon).", "Together these used 6.7 vCPU-minutes.", "Of these, the runs added for a study of the band edges with spin–orbit coupling (methods run: r²SCAN+SOC) used 3.5 vCPU-minutes.", "A calculation may also rest on runs that weren't added for it."]}}